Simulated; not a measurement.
{"material": "Cu(111) on Ti-ended CaTiO₃(010) (orthorhombic perovskite structure)", "family": "metal films on oxides and halides", "design": {"metal": "Cu(111)", "substrate": "CaTiO3(010):Ti"}, "interface": "Cu(111) on Ti-ended CaTiO₃(010) (orthorhombic perovskite structure)", "metal_structure": "fcc", "model": "A clean film on a clean face, at 0 K. It is strained to a common cell with at least six of its atoms to a layer, and never to a smaller one or a multiple of that, even where the two lattices match, so it usually meets the face at many different sites. The work of adhesion is the work to part them, or twice the metal's surface energy if that is less. The contact angle follows from it by the Young–Dupré equation.", "method": "r²SCAN+rVV10 with PAW at 450 eV, in the DFT code. The learned potential PET-MAD searched for the face's reconstruction and the film's placing, and DFT relaxed the lowest that it found, with the ceramic's lower half held and the film's outer layers rigid. There is no dipole correction. Each material's crystal and surface energy, and an insulator's band edges, were calculated once beforehand, and aren't among this design's timed runs.", "check_against_measurements": {"summary": "The work of adhesion was compared with published wetting, mostly read at second hand (Harding 1970, Ogino 1973, Li 1992, Gladkikh 2015, and others). Nearly all is of liquid drops, whose works were divided by 0.78, the median ratio of the liquids' measured tensions to the calculated surface energies. On 46 pairs, changes were 0.73 J/m² off, against 0.84 for predicting none, but changes of substrate alone were no better than predicting none, and Fe, Co and Ni on silica came out about 1 J/m² too low. So the least change is supported only for a change of metal. A single contact angle, fitted to all pairs, does better, at 0.60. Pairs that reacted in the laboratory were left out, though some are allowed here, such as Ti on MgO. The angle was not scored, and the height and the barrier are unchecked. Three pairs that were found later, on Y₂O₃ and BaTiO₃, were missed by 0.4 to 0.6 J/m², and leave those figures nearly as they are. Only 16 of the listed crystals were compared, so the rest are unchecked, as are films of Sb, Bi and compounds.", "properties": {"work of adhesion": {"bar": "missed, with an error in a change of 0.73 J/m² where at most 0.45 was allowed, and 73% of signs right where 80% were needed", "least_change_taken_as_resolved": "0.8 J/m²"}}, "failed": {"a work of adhesion's change between two substrates": "an error in a change of 0.68 J/m², against a bar of 0.45 and 0.60 for predicting no change"}}, "known_limit": "The work to part is the strained film's, while the metal's surface energy is the unstrained one. The contact angle, the cap on the work of adhesion and any interface energy therefore mix the two, and may be biased where the strain changes the film's area by over 5%, as it does in this cell. The size of that bias wasn't calculated.", "warnings": ["This face's ending names its highest atoms, or an ionic crystal's highest cation, which needn't make up its whole outer plane.", "A barrier below about 1 eV may be no barrier at all, since r²SCAN's Fermi level stops near its own conduction edge, which lies up to 0.8 eV below HSE06's.", "There is no Hubbard U, and no spin unless the metal is a magnet, so electrons that pass to the oxide's cations are poorly described."], "work_of_adhesion_J_per_m2": 1.16, "work_to_part_J_per_m2": 1.16, "work_to_part_before_sides_relax_J_per_m2": 1.47, "work_to_part_by_PET_MAD_J_per_m2": 0.77, "given_back_as_sides_relax_J_per_m2": {"film": 0.11, "ceramic": 0.2}, "contact_angle_degrees": 112, "metal_surface_energy_J_per_m2": 1.85, "ceramic_surface_energy_mean_of_both_faces_J_per_m2": 1.47, "first_layer_above_highest_ceramic_atom_angstrom": 1.93, "first_layer_to_nearest_ceramic_atom": {"Cu–Ca": {"least_angstrom": 4.12, "mean_angstrom": 4.5, "film_atoms": 15, "film_atoms_near_the_least": 7, "near_means_within_angstrom": 0.35}, "Cu–O": {"least_angstrom": 2.05, "mean_angstrom": 2.52, "film_atoms": 15, "film_atoms_near_the_least": 7, "near_means_within_angstrom": 0.35}, "Cu–Ti": {"least_angstrom": 2.66, "mean_angstrom": 2.9, "film_atoms": 15, "film_atoms_near_the_least": 10, "near_means_within_angstrom": 0.35}}, "in_the_top_angstrom_of_a_cell_of_the_bare_face": "4 O and 2 Ti", "area_angstrom2": 87.2, "film_principal_strains": [0.0508, 0.008], "angle_as_laid_between_film_shortest_in_plane_bond_and_face_shortest_repeat_degrees": 16.2, "k_mesh": [4, 2, 1], "electron_barrier_with_HSE06_edges_eV": 0.38, "ceramic_HSE06_gap_on_its_mesh_eV": 3.94, "barrier_range_over_the_middle_atoms_eV": 0.15, "barrier_definition": "The bulk's HSE06 conduction edge, lined up on the electrostatic potential at the slab's middle atoms, less the slab's r²SCAN+rVV10 Fermi level. The range is the span of those atoms' line-ups. That span is between single sites of a thin, relaxed slab, and isn't the mean's error. In 173 test designs the innermost atoms alone moved the mean by at most about 0.25 eV.", "bulk_HSE06_and_r2SCAN_edges_seconds_on_16_CPUs": 83, "crystals": ["CaTiO₃ is indexed in Pnma, with a = 5.435 Å, b = 7.608 Å, c = 5.350 Å, as DFT relaxed it. It started from the Crystallography Open Database's entry 1567488, which PET-MAD relaxed first."], "structure_relaxed_by_PET_MAD": {"cell_angstrom": [[5.35, 5.435, 0.0], [-10.701, 5.435, 0.0], [0.0, 0.0, 32.829]], "elements": ["Ca", "Ca", "Ca", "Ca", "Ca", "Ca", "O", "O", "O", "O", "O", "O", "O", "O", "O", "O", "O", "O", "Ti", "Ti", "Ti", "Ti", "Ti", "Ti", "O", "O", "O", "O", "O", "O", "Ca", "Ca", "Ca", "Ca", "Ca", "Ca", "O", "O", "O", "O", "O", "O", "O", "O", "O", "O", "O", "O", "Ti", "Ti", "Ti", "Ti", "Ti", "Ti", "O", "O", "O", "O", "O", "O", "Ca", "Ca", "Ca", "Ca", "Ca", "Ca", "O", "O", "O", "O", "O", "O", "O", "O", "O", "O", "O", "O", "Ti", "Ti", "Ti", "Ti", "Ti", "Ti", "O", "O", "O", "O", "O", "O", "Ca", "Ca", "Ca", "Ca", "Ca", "Ca", "O", "O", "O", "O", "O", "O", "O", "O", "O", "O", "O", "O", "Ti", "Ti", "Ti", "Ti", "Ti", "Ti", "O", "O", "O", "O", "O", "O", "Cu", "Cu", "Cu", "Cu", "Cu", "Cu", "Cu", "Cu", "Cu", "Cu", "Cu", "Cu", "Cu", "Cu", "Cu", "Cu", "Cu", "Cu", "Cu", "Cu", "Cu", "Cu", "Cu", "Cu", "Cu", "Cu", "Cu", "Cu", "Cu", "Cu", "Cu", "Cu", "Cu", "Cu", "Cu", "Cu", "Cu", "Cu", "Cu", "Cu", "Cu", "Cu", "Cu", "Cu", "Cu", "Cu", "Cu", "Cu", "Cu", "Cu", "Cu", "Cu", "Cu", "Cu", "Cu", "Cu", "Cu", "Cu", "Cu", "Cu"], "positions_angstrom": [[-2.589, 5.704, 5.69], [-7.94, 5.704, 5.69], [2.761, 5.704, 5.69], [-5.434, 8.421, 5.691], [-0.084, 2.986, 5.691], [-5.434, 2.986, 5.691], [-2.329, 8.019, 5.5], [-7.679, 8.019, 5.5], [-2.329, 2.584, 5.5], [-5.696, 5.302, 5.5], [5.006, 5.302, 5.5], [-0.345, 5.302, 5.5], [-3.752, 9.766, 7.121], [1.599, 4.331, 7.121], [-3.752, 4.331, 7.121], [-4.272, 7.048, 7.121], [1.079, 1.613, 7.121], [1.079, 7.048, 7.121], [-2.675, 8.206, 7.351], [2.675, 2.772, 7.351], [-2.675, 2.772, 7.351], [-5.349, 5.489, 7.351], [0.002, 0.054, 7.351], [0.002, 5.489, 7.351], [-1.594, 6.518, 7.67], [-6.944, 6.518, 7.67], [-1.594, 1.084, 7.67], [-6.43, 3.801, 7.67], [-6.43, 9.235, 7.67], [-1.079, 3.801, 7.67], [-7.991, 5.206, 9.345], [2.71, 5.206, 9.345], [-2.64, 5.206, 9.345], [-0.034, 7.923, 9.345], [-5.385, 7.923, 9.345], [-0.034, 2.488, 9.345], [-3.073, 8.249, 9.313], [2.278, 2.814, 9.313], [-3.073, 2.814, 9.313], [-4.952, 5.531, 9.313], [-10.303, 5.531, 9.313], [0.398, 5.531, 9.313], [-6.469, 3.857, 10.911], [-6.469, 9.291, 10.911], [-1.118, 3.857, 10.911], [-1.557, 6.574, 10.911], [-6.907, 6.574, 10.911], [-1.557, 1.139, 10.911], [-5.346, 5.419, 11.201], [-5.346, 10.854, 11.201], [0.005, 5.419, 11.201], [-2.68, 8.137, 11.201], [-8.031, 8.137, 11.201], [-2.68, 2.702, 11.201], [-4.233, 7.013, 11.523], [1.117, 1.579, 11.523], [1.117, 7.013, 11.523], [-3.793, 9.731, 11.523], [1.558, 4.296, 11.523], [-3.793, 4.296, 11.523], [-2.731, 5.651, 13.126], [-8.078, 5.651, 13.119], [2.624, 5.654, 13.125], [-5.295, 8.37, 13.126], [0.051, 2.934, 13.12], [-5.293, 2.933, 13.126], [-2.251, 8.036, 13.161], [-7.601, 8.033, 13.151], [-2.262, 2.611, 13.161], [-5.762, 5.323, 13.166], [4.931, 5.319, 13.152], [-0.419, 5.326, 13.161], [-3.793, 9.704, 14.737], [1.551, 4.274, 14.738], [-3.798, 4.279, 14.749], [-4.215, 6.993, 14.752], [1.133, 1.551, 14.718], [1.13, 6.996, 14.751], [-2.666, 8.17, 15.008], [2.689, 2.732, 14.996], [-2.667, 2.74, 15.01], [-5.366, 5.446, 15.014], [-0.013, 0.018, 15.004], [-0.019, 5.451, 15.008], [-1.534, 6.583, 15.403], [-6.882, 6.578, 15.393], [-1.542, 1.15, 15.382], [-6.471, 3.867, 15.401], [-6.479, 9.293, 15.373], [-1.131, 3.867, 15.391], [-7.949, 5.211, 16.998], [2.75, 5.186, 16.97], [-2.581, 5.217, 17.02], [-0.079, 7.921, 17.001], [-5.42, 7.92, 16.991], [-0.08, 2.48, 16.986], [-3.104, 8.249, 16.988], [2.224, 2.799, 16.949], [-3.136, 2.848, 16.998], [-4.885, 5.543, 17.012], [-10.251, 5.527, 16.948], [0.448, 5.536, 16.982], [-6.512, 3.96, 18.562], [-6.514, 9.357, 18.503], [-1.157, 3.946, 18.527], [-1.474, 6.677, 18.614], [-6.864, 6.654, 18.547], [-1.519, 1.213, 18.482], [-5.304, 5.338, 18.816], [-5.331, 10.755, 18.762], [0.075, 5.305, 18.792], [-2.708, 8.066, 18.803], [2.6, 2.595, 18.764], [-2.707, 2.591, 18.794], [-4.212, 7.083, 19.246], [1.051, 1.639, 19.148], [1.151, 6.998, 19.216], [-3.795, 9.808, 19.196], [1.606, 4.294, 19.186], [-3.78, 4.329, 19.286], [-2.055, 2.584, 21.431], [-0.438, 4.451, 21.353], [-2.904, 5.028, 21.144], [-5.465, 5.839, 21.444], [-7.803, 6.594, 21.287], [0.427, 1.856, 21.106], [1.374, 6.374, 21.18], [-1.186, 6.913, 21.19], [-3.709, 7.552, 21.233], [-6.191, 8.473, 21.243], [2.052, 3.862, 21.172], [-4.7, 3.363, 21.207], [-7.148, 3.992, 21.242], [-4.239, 10.119, 21.192], [3.958, 5.555, 21.307], [-1.067, 1.514, 23.302], [0.646, 3.315, 23.231], [-1.878, 4.113, 23.304], [-4.339, 4.763, 23.281], [-6.916, 5.478, 23.31], [-9.351, 6.214, 23.212], [2.396, 5.201, 23.233], [-0.056, 5.908, 23.244], [-2.6, 6.574, 23.214], [-5.114, 7.359, 23.294], [-7.622, 8.106, 23.223], [-3.648, 2.265, 23.268], [-0.779, 8.384, 23.227], [-3.293, 9.08, 23.23], [-5.753, 9.858, 23.246], [-0.127, 0.456, 25.274], [1.657, 2.268, 25.274], [-0.84, 2.992, 25.274], [-3.337, 3.717, 25.274], [-5.834, 4.442, 25.274], [-8.331, 5.166, 25.274], [3.44, 4.079, 25.274], [0.944, 4.804, 25.274], [-1.553, 5.529, 25.274], [-4.05, 6.253, 25.274], [-6.547, 6.978, 25.274], [2.727, 6.616, 25.274], [0.23, 7.34, 25.274], [-2.267, 8.065, 25.274], [-4.764, 8.789, 25.274], [-2.267, 2.63, 27.329], [-0.483, 4.442, 27.329], [-2.98, 5.166, 27.329], [-5.477, 5.891, 27.329], [-7.974, 6.616, 27.329], [0.23, 1.906, 27.329], [1.3, 6.253, 27.329], [-1.197, 6.978, 27.329], [-3.694, 7.702, 27.329], [-6.19, 8.427, 27.329], [2.014, 3.717, 27.329], [-4.764, 3.355, 27.329], [-7.26, 4.079, 27.329], [-4.407, 10.239, 27.329], [3.797, 5.529, 27.329]]}, "structure_relaxed_by_DFT": {"cell_angstrom": [[5.35, 5.435, 0.0], [-10.701, 5.435, 0.0], [0.0, 0.0, 32.829]], "elements": ["Ca", "Ca", "Ca", "Ca", "Ca", "Ca", "O", "O", "O", "O", "O", "O", "O", "O", "O", "O", "O", "O", "Ti", "Ti", "Ti", "Ti", "Ti", "Ti", "O", "O", "O", "O", "O", "O", "Ca", "Ca", "Ca", "Ca", "Ca", "Ca", "O", "O", "O", "O", "O", "O", "O", "O", "O", "O", "O", "O", "Ti", "Ti", "Ti", "Ti", "Ti", "Ti", "O", "O", "O", "O", "O", "O", "Ca", "Ca", "Ca", "Ca", "Ca", "Ca", "O", "O", "O", "O", "O", "O", "O", "O", "O", "O", "O", "O", "Ti", "Ti", "Ti", "Ti", "Ti", "Ti", "O", "O", "O", "O", "O", "O", "Ca", "Ca", "Ca", "Ca", "Ca", "Ca", "O", "O", "O", "O", "O", "O", "O", "O", "O", "O", "O", "O", "Ti", "Ti", "Ti", "Ti", "Ti", "Ti", "O", "O", "O", "O", "O", "O", "Cu", "Cu", "Cu", "Cu", "Cu", "Cu", "Cu", "Cu", "Cu", "Cu", "Cu", "Cu", "Cu", "Cu", "Cu", "Cu", "Cu", "Cu", "Cu", "Cu", "Cu", "Cu", "Cu", "Cu", "Cu", "Cu", "Cu", "Cu", "Cu", "Cu", "Cu", "Cu", "Cu", "Cu", "Cu", "Cu", "Cu", "Cu", "Cu", "Cu", "Cu", "Cu", "Cu", "Cu", "Cu", "Cu", "Cu", "Cu", "Cu", "Cu", "Cu", "Cu", "Cu", "Cu", "Cu", "Cu", "Cu", "Cu", "Cu", "Cu"], "positions_angstrom": [[-2.589, 5.704, 5.69], [-7.94, 5.704, 5.69], [2.761, 5.704, 5.69], [-5.434, 8.421, 5.691], [-0.084, 2.986, 5.691], [-5.434, 2.986, 5.691], [-2.329, 8.019, 5.5], [-7.679, 8.019, 5.5], [-2.329, 2.584, 5.5], [-5.696, 5.302, 5.5], [5.006, 5.302, 5.5], [-0.345, 5.302, 5.5], [-3.752, 9.766, 7.121], [1.599, 4.331, 7.121], [-3.752, 4.331, 7.121], [-4.272, 7.048, 7.121], [1.079, 1.613, 7.121], [1.079, 7.048, 7.121], [-2.675, 8.206, 7.351], [2.675, 2.772, 7.351], [-2.675, 2.772, 7.351], [-5.349, 5.489, 7.351], [0.002, 0.054, 7.351], [0.002, 5.489, 7.351], [-1.594, 6.518, 7.67], [-6.944, 6.518, 7.67], [-1.594, 1.084, 7.67], [-6.43, 3.801, 7.67], [-6.43, 9.235, 7.67], [-1.079, 3.801, 7.67], [-7.991, 5.206, 9.345], [2.71, 5.206, 9.345], [-2.64, 5.206, 9.345], [-0.034, 7.923, 9.345], [-5.385, 7.923, 9.345], [-0.034, 2.488, 9.345], [-3.073, 8.249, 9.313], [2.278, 2.814, 9.313], [-3.073, 2.814, 9.313], [-4.952, 5.531, 9.313], [-10.303, 5.531, 9.313], [0.398, 5.531, 9.313], [-6.469, 3.857, 10.911], [-6.469, 9.291, 10.911], [-1.118, 3.857, 10.911], [-1.557, 6.574, 10.911], [-6.907, 6.574, 10.911], [-1.557, 1.139, 10.911], [-5.346, 5.419, 11.201], [-5.346, 10.854, 11.201], [0.005, 5.419, 11.201], [-2.68, 8.137, 11.201], [-8.031, 8.137, 11.201], [-2.68, 2.702, 11.201], [-4.233, 7.013, 11.523], [1.117, 1.579, 11.523], [1.117, 7.013, 11.523], [-3.793, 9.731, 11.523], [1.558, 4.296, 11.523], [-3.793, 4.296, 11.523], [-2.725, 5.656, 13.124], [-8.069, 5.655, 13.119], [2.628, 5.661, 13.124], [-5.29, 8.374, 13.129], [0.051, 2.938, 13.124], [-5.285, 2.941, 13.129], [-2.245, 8.046, 13.142], [-7.596, 8.045, 13.134], [-2.261, 2.618, 13.144], [-5.755, 5.332, 13.147], [4.936, 5.33, 13.136], [-0.412, 5.335, 13.142], [-3.783, 9.717, 14.72], [1.563, 4.286, 14.722], [-3.788, 4.289, 14.729], [-4.21, 7.005, 14.731], [1.139, 1.564, 14.703], [1.133, 7.006, 14.741], [-2.655, 8.163, 15.004], [2.694, 2.722, 14.995], [-2.661, 2.733, 15.018], [-5.341, 5.442, 15.015], [0.004, 0.01, 15.003], [0.0, 5.444, 15.005], [-1.535, 6.58, 15.382], [-6.878, 6.579, 15.371], [-1.538, 1.149, 15.369], [-6.456, 3.864, 15.381], [-6.462, 9.295, 15.36], [-1.115, 3.863, 15.369], [-7.933, 5.207, 16.974], [2.757, 5.185, 16.962], [-2.565, 5.213, 17.011], [-0.055, 7.912, 16.984], [-5.4, 7.915, 16.974], [-0.064, 2.483, 16.971], [-3.095, 8.253, 16.962], [2.235, 2.8, 16.93], [-3.119, 2.855, 16.978], [-4.86, 5.548, 16.986], [-10.224, 5.54, 16.93], [0.456, 5.529, 16.957], [-6.495, 3.96, 18.51], [-6.499, 9.36, 18.474], [-1.146, 3.943, 18.51], [-1.452, 6.68, 18.593], [-6.835, 6.652, 18.508], [-1.492, 1.214, 18.454], [-5.297, 5.34, 18.8], [-5.316, 10.767, 18.743], [0.084, 5.314, 18.78], [-2.687, 8.081, 18.778], [2.636, 2.602, 18.746], [-2.677, 2.598, 18.793], [-4.178, 7.068, 19.205], [1.09, 1.625, 19.154], [1.182, 6.972, 19.164], [-3.787, 9.792, 19.168], [1.614, 4.279, 19.149], [-3.778, 4.309, 19.276], [-2.065, 2.58, 21.401], [-0.454, 4.454, 21.315], [-2.915, 5.015, 21.114], [-5.503, 5.833, 21.404], [-7.837, 6.577, 21.257], [0.398, 1.852, 21.072], [1.35, 6.383, 21.128], [-1.194, 6.913, 21.137], [-3.738, 7.529, 21.179], [-6.225, 8.461, 21.202], [2.033, 3.863, 21.121], [-4.724, 3.371, 21.173], [-7.171, 3.981, 21.22], [-4.262, 10.096, 21.153], [3.944, 5.552, 21.258], [-1.081, 1.51, 23.253], [0.632, 3.316, 23.179], [-1.892, 4.116, 23.257], [-4.356, 4.779, 23.231], [-6.933, 5.479, 23.265], [-9.365, 6.208, 23.173], [2.384, 5.204, 23.178], [-0.069, 5.917, 23.194], [-2.609, 6.578, 23.16], [-5.127, 7.355, 23.237], [-7.64, 8.106, 23.176], [-3.661, 2.278, 23.217], [-0.785, 8.383, 23.187], [-3.309, 9.079, 23.185], [-5.771, 9.854, 23.195], [-0.135, 0.46, 25.215], [1.649, 2.271, 25.215], [-0.848, 2.996, 25.215], [-3.345, 3.72, 25.215], [-5.842, 4.445, 25.215], [-8.339, 5.17, 25.215], [3.432, 4.083, 25.215], [0.935, 4.807, 25.215], [-1.562, 5.532, 25.215], [-4.059, 6.256, 25.215], [-6.555, 6.981, 25.215], [2.719, 6.619, 25.215], [0.222, 7.343, 25.215], [-2.275, 8.068, 25.215], [-4.772, 8.793, 25.215], [-2.275, 2.633, 27.271], [-0.491, 4.445, 27.271], [-2.988, 5.17, 27.271], [-5.485, 5.894, 27.271], [-7.982, 6.619, 27.271], [0.222, 1.909, 27.271], [1.292, 6.256, 27.271], [-1.205, 6.981, 27.271], [-3.702, 7.706, 27.271], [-6.199, 8.43, 27.271], [2.006, 3.72, 27.271], [-4.772, 3.358, 27.271], [-7.269, 4.083, 27.271], [-4.415, 10.242, 27.271], [3.789, 5.532, 27.271]]}, "run_times": ["search of a film's placings with PET-MAD (180 atoms): 219 s on 16 vCPUs (AMD EPYC).", "r²SCAN+rVV10 relaxation of a slab, 5 runs (60 to 180 atoms): 79 to 1,082 s each on 16 vCPUs (AMD EPYC, Intel Xeon).", "r²SCAN+rVV10 levels of a slab (180 atoms): 210 s on 16 vCPUs (AMD EPYC)."]}